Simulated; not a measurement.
{"formula": "Na2Pb2US6", "space_group": "C2/m", "property": "band gap", "method": {"name": "HSE06, without phonons or spin–orbit coupling, but for the values that name the coupling", "program": "dft", "known_error": "In our three tests on gaps that end in an empty f level, HSE06 without spin–orbit coupling lay 0 to 1.1 eV above the measured optical gap."}, "notes": ["The change that spin–orbit coupling makes to the gap is from HSE06 made self-consistent with it.", "Coordinates of k are in the reciprocal axes of the conventional cell."], "values": {"band_gap_eV": 1.89, "gap_type": "direct", "valence_top_at": "zone-boundary point k = (0.5, 0.5, 0)", "conduction_bottom_at": "zone-boundary point k = (0.5, 0.5, 0)", "least_direct_gap_eV": 1.89, "band_gap_with_spin_orbit_eV": 1.64, "least_direct_gap_with_spin_orbit_eV": 1.64}, "structure": {"cell": {"a": 7.284, "b": 12.06, "c": 6.823, "beta": 110.9}, "sites": [["Na", "4g", 0, 0.1792, 0], ["Pb", "4h", 0, 0.334, 0.5], ["U", "2c", 0, 0, 0.5], ["S", "4i", 0.2041, 0, 0.2686], ["S", "8j", 0.2266, 0.1519, 0.7325]], "relaxed_in": "r²SCAN+rVV10", "starting_structure": "a calculated one from the Alexandria database"}, "ground_state": {"method": "r²SCAN+rVV10", "program": "dft", "energy_above_hull_meV_per_atom": 51, "band_gap_eV": 0.94, "band_gap_with_spin_orbit_eV": 0.73, "magnetic_order": "none"}, "notes_on_the_results": {"notes": ["The coupling changes the ground state's gap by at most a third, and on average narrows its direct gaps by under a third of the least one, so the bands are taken not to be inverted by it."]}, "run_times": {"this_property": ["HSE06 single point with band energies, 3 runs (11 atoms): from 48 s (18 k-points, bands at 5 k-points) to 1.9 min (36 k-points, bands at 4 k-points) on 16 vCPUs (Intel Xeon), summing to 4.4 min.", "HSE06+SOC single point with band energies (11 atoms, 36 k-points, bands at 2 k-points): 8.6 min on 16 vCPUs (Intel Xeon).", "Together these used 3.5 vCPU-hours."]}}